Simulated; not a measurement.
{"formula": "Zn3V2O8", "space_group": "C2/c", "property": "band gap", "method": {"name": "HSE06, without phonons or spin–orbit coupling, but for the values that name the coupling", "program": "dft"}, "caution": "The crystal's structure or ground state is in some doubt; see the notes after the results.", "values": {"band_gap_eV": 4.61, "gap_type": "direct", "valence_top_at": "Γ", "conduction_bottom_at": "Γ", "least_direct_gap_eV": 4.61, "band_gap_with_spin_orbit_eV": 4.6}, "measured": ["Measured on V2Zn3O8 (Cmce): band gap 2.96 eV (powder, UV-vis absorption edge with integrating sphere)."], "structure": {"cell": {"a": 9.795, "b": 6.858, "c": 10.111, "beta": 110.41}, "sites": [["Zn", "4e", 0, 0.2158, 0.25], ["Zn", "8f", 0.1394, 0.4203, 0.9723], ["V", "8f", 0.1678, 0.1642, 0.6861], ["O", "8f", 0.0716, 0.0396, 0.1409], ["O", "8f", 0.0716, 0.3624, 0.5939], ["O", "8f", 0.2056, 0.1959, 0.8647], ["O", "8f", 0.1719, 0.3669, 0.3525]], "relaxed_in": "r²SCAN", "starting_structure": "a guess, made by putting other elements into another crystal's structure, and relaxing or resizing it with learned potentials"}, "ground_state": {"method": "r²SCAN", "program": "dft", "energy_above_hull_meV_per_atom": 3, "band_gap_eV": 3.33, "magnetic_order": "none"}, "notes_on_the_results": {"notes": ["The gap with spin–orbit coupling is HSE06's, less the 0.01 eV that the coupling takes from the gap in r²SCAN on this structure.", "The remaining notes are on the crystal's structure and ground state.", "The crystal's relaxation moved far from the starting structure."], "on_the_method": {"known_error": "In our tests on 35 oxides of early transition metals to which it gave over 4 eV, HSE06's gap was always wider than the measured one, mostly an edge of absorption, by 1.0 eV on average."}}, "run_times": {"this_property": ["HSE06 single point with band energies (26 atoms, 24 k-points, bands at 5 k-points): 46 s on 16 vCPUs (AMD EPYC).", "r²SCAN+SOC single point with band energies (26 atoms, 30 k-points, with a search for the band edges over many further k-points): 33 s on 16 vCPUs (AMD EPYC).", "Together these used 21 vCPU-minutes.", "Of these, the runs added for a study of the band edges with spin–orbit coupling (methods run: r²SCAN+SOC) used 8.8 vCPU-minutes.", "A calculation may also rest on runs that weren't added for it."]}}